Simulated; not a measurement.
{"formula": "Cs2ZnTeS", "space_group": "P2_1/m", "property": "band gap", "method": {"name": "HSE06, without phonons or spin–orbit coupling, but for the values that name the coupling", "program": "dft", "known_error": "In our tests on 150 semiconductors to which it gave 1 to 4 eV, HSE06 missed the measured gap by 0.3 eV on average, and was up to about 1 eV too narrow in ionic ones."}, "notes": ["The change that spin–orbit coupling makes to the gap is from HSE06 made self-consistent with it.", "Coordinates of k are in the reciprocal axes of the conventional cell."], "values": {"band_gap_eV": 2.59, "gap_type": "indirect, but nearly direct", "valence_top_at": "zone-boundary point k = (0.5, 0, 0)", "conduction_bottom_at": "Γ", "least_direct_gap_eV": 2.6, "least_direct_gap_at": "Γ", "band_gap_with_spin_orbit_eV": 2.56, "gap_type_with_spin_orbit": "direct, or nearly so", "least_direct_gap_with_spin_orbit_eV": 2.56}, "structure": {"cell": {"a": 8.183, "b": 4.447, "c": 11.404, "beta": 108.07}, "sites": [["Cs", "2e", 0.1753, 0.25, 0.3946], ["Cs", "2e", 0.229, 0.25, 0.9606], ["Zn", "2e", 0.5249, 0.25, 0.7426], ["Te", "2e", 0.6593, 0.25, 0.3036], ["S", "2e", 0.8038, 0.25, 0.8221]], "relaxed_in": "r²SCAN+rVV10", "starting_structure": "a calculated one from the Alexandria database"}, "ground_state": {"method": "r²SCAN+rVV10", "program": "dft", "energy_above_hull_meV_per_atom": 78, "band_gap_eV": 2.02, "band_gap_with_spin_orbit_eV": 2.01, "magnetic_order": "none"}, "run_times": {"this_property": ["HSE06 single point with band energies, 2 runs (10 atoms): 18 s (12 k-points, bands at 1 k-point) and 33 s (30 k-points, bands at 3 k-points) on 16 vCPUs (Intel Xeon).", "HSE06+SOC single point with band energies (10 atoms, 12 k-points, bands at 1 k-point): 90 s on 16 vCPUs (Intel Xeon).", "Together these used 38 vCPU-minutes."]}}